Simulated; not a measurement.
{"formula": "CoNi9Ga2", "space_group": "P4/mmm", "property": "magnetic moments under pressure", "method": {"name": "r²SCAN, from cells of slightly less and more volume with the shape and atoms relaxed, at 0 K", "program": "dft", "known_error": "In our tests of r²SCAN on three strongly magnetic metals, the net moment's fall with pressure was within 12% of the measured one in two of them, but three times too small in YFe₂, and in 29 crystals whose d ln m/d ln V was 1 or more, another meta-GGA found no magnetic order in half, and typically differed by a factor of two in the rest."}, "notes": ["The remaining notes are on the crystal's structure and ground state.", "r²SCAN puts the magnetic metals Cr, Fe and Co too low in energy beside many of their compounds, so one that has been made can seem unstable, most of all where that element is among its competing phases.", "r²SCAN can give a metal moments that are too large, or that the real one lacks, and can choose the wrong order."], "structure": {"cell": {"a": 3.518, "c": 10.597}, "sites": [["Co", "1a", 0, 0, 0], ["Ni", "1c", 0.5, 0.5, 0], ["Ni", "2e", 0, 0.5, 0.5], ["Ni", "2h", 0.5, 0.5, 0.3317], ["Ni", "4i", 0, 0.5, 0.1623], ["Ga", "2g", 0, 0, 0.3328]], "relaxed_in": "r²SCAN", "starting_structure": "a calculated one from the Alexandria database"}, "values": {"log_moment_slope_with_log_volume": 0.71, "hydrostatic_bulk_modulus_GPa": 207}, "ground_state": {"method": "r²SCAN", "program": "dft", "energy_above_hull_meV_per_atom": 5, "magnetic_order": "ferromagnetic"}, "notes_on_the_results": {"notes": ["With 2% less and more volume (steps of 0.02 in ln V), and the shape and atoms relaxed, in the same magnetic order, the pressure changes by +4.34 and −3.95 GPa, which is a bulk modulus of 207 GPa. Each 1% of volume changes a by 0.33% and c by 0.34%.", "The integral of the spin density's size, which is 0.67 μB per atom, changes by −1.45% when squeezed and by +1.40% when stretched, so d ln m/d ln V is 0.71. The net moment changes by −0.067 and +0.061 μB per formula unit."]}, "run_times": {"this_property": ["r²SCAN relaxation in a fixed cell, 5 runs (12 atoms, 726 k-points, spin-polarised): from 14 s (1 step) to 64 s (3 steps) on 16 vCPUs, summing to 3.9 min."]}}